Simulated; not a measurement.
{"formula": "SrAl2Ge2", "space_group": "Pnma", "property": "band gap", "method": {"name": "HSE06, without phonons or spin–orbit coupling", "program": "dft", "known_error": "In our tests HSE06 closed several narrow gaps, of up to 0.3 eV, and an optical one of 0.75 eV. A zero can also be false where the real crystal has a lower symmetry."}, "caution": "The crystal's structure or ground state is in some doubt; see the notes after the results.", "values": {"band_gap_eV": 0.0}, "structure": {"cell": {"a": 10.136, "b": 4.168, "c": 10.822}, "sites": [["Sr", "4c", 0.2485, 0.25, 0.1808], ["Al", "4c", 0.4042, 0.25, 0.453], ["Al", "4c", 0.4558, 0.25, 0.8889], ["Ge", "4c", 0.0224, 0.25, 0.8364], ["Ge", "4c", 0.1556, 0.25, 0.4648]], "relaxed_in": "r²SCAN", "starting_structure": "a guess, made by putting other elements into another crystal's structure, and relaxing or resizing it with learned potentials"}, "ground_state": {"method": "r²SCAN", "program": "dft", "energy_above_hull_meV_per_atom": 44, "band_gap_eV": 0.0, "magnetic_order": "none"}, "notes_on_the_results": {"notes": ["The bands touch, cross or nearly do, so any gap is under 0.05 eV.", "The band edges aren't followed once the gap has closed, so how far the bands overlap or have crossed is unknown.", "The remaining notes are on the crystal's structure and ground state.", "The crystal lies 44 meV per atom above another structure of this formula, one from the Materials Project in space group P-3m1.", "The ground state's bands, in r²SCAN, touch or overlap only slightly, and that functional can close a real gap."]}, "run_times": {"this_property": ["HSE06 single point with band energies (20 atoms, 32 k-points, bands at 2 k-points): 40 s on 32 vCPUs (Intel Xeon)."]}}